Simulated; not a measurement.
{"fragment": "H", "formula": "H", "covered_by": "Al*, 12 in the cell, or 13.2 a nm²", "face": "CoAl(110)", "about": "Part of a network of reactions for the thermal atomic layer deposition of CoAl on itself. The slab was cut from the crystal at rev-vdW-DF2's lattice (a = 2.839 Å), and is 6.2 Å thick, with its lowest 50% of atoms held and Al and Co outermost. It's the face that NiAl and RhAl have lowest in rev-vdW-DF2, and its surface energy is 5% above that of CoAl's own lowest, (210), at the middle of the film's range of chemical potentials. In rev-vdW-DF2's tests of this slab with Cl, CO and an adatom, a finer k-mesh than the energies' moved an energy of adsorption by up to 0.02 eV (0.8%), a wider cell (where the site was the same) by 0.006 eV (0.3%), and more held layers by 0.04 eV (1.9%), where the percentages are of those energies' mean size. The clean slab has no moment in rev-vdW-DF2, but r²SCAN+rVV10 has a magnetic state that is 41 meV an atom lower, which isn't used.", "method": "Plane-wave PAW DFT in our DFT code. rev-vdW-DF2 made the structures and vibrations, from starts that learned potentials proposed, and r²SCAN+rVV10, optB88-vdW and RPBE are single points on those structures. optB88-vdW is close kin to rev-vdW-DF2, so their agreement shows little. RPBE has no dispersion, so it binds large fragments too weakly, to the slab and to each other. A star marks what is adsorbed. Energies are electronic, with no zero-point energy unless they say so. PET-MAD ran with D3 dispersion. The slab is Al32Co32, with its lowest 32 atoms held, in a cell of 0.91 nm² by 22.5 Å, with a dipole correction. Its k-mesh is 2×2 shifted for structures and 3×3 shifted for energies, which are extrapolated from a Gaussian smearing of 0.2 eV. Each energy had a search for lower electronic states. rev-vdW-DF2's also tested for a magnet, and the other methods have spin only where it found one. In a bond or a structure the slab's atoms are marked (s) and the layer's (l), and z is from the slab's highest atom under the layer alone. Atoms count as bonded within 1.22 times the sum of their covalent radii plus 0.1 Å, and hollows of different stacking aren't told apart. Wavenumbers are with the slab held still, so by the reduced mass the stretch of a bond to one of its atoms is too low, by up to about half where that atom is much the lighter. The layer is held still too, so the stretch of a heavy atom's bond to one of its light atoms can be several times too low. The layer serves as the surface. Its atoms stay near their places in the lowest arrangement found in which all touch the slab, and none of the slab's moves by over about 1.8 Å. Each energy is taken against that layer alone. Whatever the equation names is added to the whole layer. Whether such a layer would form, or last at a process's temperature, isn't tested here.", "the_layer_alone_in_rev-vdW-DF2": {"copies_by_their_bonds": {"Al to 2 Al and 2 Co": 4, "Al to 1 Al and 2 Co": 4, "Al to 2 Al and 1 Co": 2, "Al to 2 Al": 2}, "contacts_of_bonding_length_between_copies": {"Al–Al": 30}}, "known_errors": ["Against 9 binding energies of H, O and small molecules on Ru, Rh and Ir, derived from measurements, the mean absolute error was 0.33 eV (29% of the mean size) in rev-vdW-DF2, 0.49 (43%) in r²SCAN+rVV10, 0.33 (29%) in optB88-vdW and 0.29 (25%) in RPBE. In rev-vdW-DF2, all of them were too strong. RPBE's error is mostly that of NH₃ and two alkanes, which it binds too weakly or not at all. In rev-vdW-DF2, 7 differences between them of over 0.2 eV (0.61 on average) were 25% off, and 100% had the right sign. So rev-vdW-DF2 missed our pass mark (0.2 eV and 25%, with differences under 50% off and 85% right in sign). Trends between faces are barely tested. No measured case had a halogen, a precursor or a large ligand, or was on Mo or a compound.", "That check is of clean faces. Among spectators only two values were checked, water's binding among O on Ru and CO's barrier to burning among O on Rh (with 0.44 of a layer, against the measured 0.5), and the mean absolute error was 0.18 eV (20% of the mean size) in rev-vdW-DF2, 0.33 (37%) in r²SCAN+rVV10, 0.18 (21%) in optB88-vdW and 0.27 (30%) in RPBE. These are too few for a pass.", "A lower arrangement may exist. A fragment that is no step's reactant has seldom had such a start.", "Of 161 random states and tops on covered faces, a search twice as long from another seed found one lower by over 0.1 eV for 29 (18%), by 1.12 eV at most, and only a higher one for 25. It found one for 1 of the 2 that had none.", "In 14 random cases with no spin in the narrower cells, VASP's r²SCAN+rVV10 gave the saddles' heights over their two ends within 0.008 eV of this program's on average (1.0% of their mean size), and 0.04 eV at worst."], "search": "The learned potential PET-MAD relaxed 32 starts. Another learned potential relaxed the lowest again, with more starts. DFT relaxed 4 of the proposed structures.", "reaction": "0.5 H2(g) → H*", "its_energy_eV": {"covered": {"rev-vdW-DF2": -0.42, "r²SCAN+rVV10": -0.46, "optB88-vdW": -0.42, "RPBE": -0.31, "range": "0.15 eV, 37% of their mean size (0.04 eV without RPBE)", "signs": "agree"}, "clean": {"rev-vdW-DF2": -0.74, "r²SCAN+rVV10": -0.85, "optB88-vdW": -0.68, "RPBE": -0.6}}, "rise_from_the_clean_face_eV": {"rev-vdW-DF2": 0.32, "r²SCAN+rVV10": 0.39, "optB88-vdW": 0.26, "RPBE": 0.29, "range": "0.13 eV, 41% of their mean size (0.13 eV without RPBE)", "signs": "agree"}, "in_rev-vdW-DF2": {"bonded": "H to 2 Al", "bonded_on_the_clean_face": "H to 2 Co", "bonds_to_the_slab_Å": {"H1–Al(l)": [1.81, 1.81]}, "bader_charge_e": -0.79, "work_function_eV": {"the_layer_alone": 4.51, "with_it": 4.49}, "wavenumbers_cm-1": "570 842 1060", "structure_Å": "H1 0.00 0.00 2.68; Al(l) -1.39 0.89 1.94; Al(l) 1.30 -1.01 1.94"}, "doubts": ["Some of these results are doubtful; see the notes after them."], "notes_on_the_results": {"doubts": ["H* moves distant atoms of the slab or the layer by up to 0.43 Å, so its energy may include a change of the face itself."]}, "run_times": ["a search for a fragment's layers with the learned potential PET-MAD (84 atoms): 1,540 s on 16 vCPUs (AMD EPYC).", "anneals by molecular dynamics, and relaxations with a learned potential, and not DFT (76 atoms): 123 s on one shared H100.", "relaxations with a learned potential, and not DFT, 2 runs (76 to 77 atoms): 1 to 7 s each on one shared H100.", "rev-vdW-DF2 relaxation of a slab in our DFT code, 9 runs (76 to 77 atoms): 38 to 85 s each on 16 vCPUs (AMD EPYC, Intel Xeon).", "rev-vdW-DF2 single point on a slab in our DFT code, with a search for lower electronic states, 3 runs (76 to 77 atoms): 20 to 330 s each on 16 vCPUs (AMD EPYC).", "a search for a fragment's poses with the learned potential PET-MAD (77 atoms): 47 s on 16 vCPUs (AMD EPYC).", "r²SCAN+rVV10 single point on a slab in our DFT code, with a search for lower electronic states, 2 runs (76 to 77 atoms): 101 to 136 s each on 16 vCPUs (AMD EPYC, Intel Xeon).", "optB88-vdW single point on a slab in our DFT code, with a search for lower electronic states, 2 runs (76 to 77 atoms): 25 to 31 s each on 16 vCPUs (AMD EPYC).", "RPBE single point on a slab in our DFT code, with a search for lower electronic states, 2 runs (76 to 77 atoms): 18 to 25 s each on 16 vCPUs (AMD EPYC).", "rev-vdW-DF2 force constants of an adsorbate by finite differences in our DFT code (77 atoms): 75 s on 16 vCPUs (AMD EPYC)."]}